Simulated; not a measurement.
{"formula": "Fe5GaAl2", "space_group": "I4/mmm", "property": "plasma frequency and Fermi velocity", "method": {"name": "r²SCAN", "program": "The DFT code and BoltzTraP2 26.3.1", "known_error": "In our tests on 28 metals, its plasma frequencies missed the measured ones by 13% in the median and were mostly too high, most of all in the magnets Fe and FeSn, at 1.7 and 2.6 times the measured."}, "notes": ["BoltzTraP2 interpolated the bands from 480 irreducible k-points. The sums over the Fermi surface are at 300 K, without spin–orbit coupling. The plasma frequency is Drude's, unscreened. All electrons are taken to have one mean free path λ, which isn't calculated. Correlations that make electrons heavier are left out.", "These are the figures of the magnetic order that is given, and can change much with that order.", "The remaining notes are on the crystal's structure and ground state.", "r²SCAN puts the magnetic metals Cr, Fe and Co too low in energy beside many of their compounds, so one that has been made can seem unstable, most of all where that element is among its competing phases.", "r²SCAN can give a metal moments that are too large, or that the real one lacks, and can choose the wrong order."], "values": {"plasma_frequency_eV": 4.78, "rms_fermi_velocity_1e5_m_per_s": 3.96, "resistivity_times_mean_free_path_1e-16_ohm_m2": 11.3, "lowest_plasma_frequency_eV": 4.57, "highest_plasma_frequency_eV": 4.88, "resistivity_times_mean_free_path_along_best_axis_1e-16_ohm_m2": 11.1, "resistivity_times_mean_free_path_along_worst_axis_1e-16_ohm_m2": 11.4, "spin_polarisation_of_current_percent": 72}, "structure": {"cell": {"a": 6.108, "c": 5.379}, "sites": [["Fe", "2a", 0, 0, 0], ["Fe", "8f", 0.25, 0.25, 0.25], ["Ga", "2b", 0, 0, 0.5], ["Al", "4c", 0, 0.5, 0]], "relaxed_in": "r²SCAN", "starting_structure": "a calculated one from the Alexandria database"}, "ground_state": {"method": "r²SCAN", "program": "dft", "energy_above_hull_meV_per_atom": 92, "magnetic_order": "ferromagnetic"}, "notes_on_the_results": {"notes": ["The plasma frequency is 4.88 eV in the ab plane and 4.57 along c, with a root mean square of 4.78.", "The resistivity times λ is 11.4 × 10⁻¹⁶ Ω m² in the ab plane and 11.1 along c, with a harmonic mean of 11.3.", "The mean plasma frequency is 4.43 eV for the majority spin and 1.80 eV for the minority spin, which add in squares. In these sums the two spins have 0.19 and 0.51 states per eV and atom, with root-mean-square velocities of 7.06 and 1.74 × 10⁵ m/s. With one relaxation time, the current's spin polarisation is 72%, in favour of the majority spin."]}, "run_times": {"this_property": ["r²SCAN single point with band energies, 5 runs (8 atoms, 864 k-points, spin-polarised): from 9 s (bands at 75 k-points) to 22 s (bands at 480 k-points) on 16 vCPUs (AMD EPYC), summing to 78 s.", "BoltzTraP2, band interpolation and Boltzmann transport, 3 runs (8 atoms, 14 bands): from 22 s (75 irreducible k-points) to 29 s (480 irreducible k-points) on 4 vCPUs (Intel Xeon), summing to 74 s.", "Together these used 26 vCPU-minutes."]}}